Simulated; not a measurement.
{"formula": "BaCu2Zn3", "space_group": "P6/mmm", "property": "Bader charges", "method": {"name": "r²SCAN, with Bader's analysis of the density", "program": "our DFT code", "known_error": "In our tests on over 100 crystals, our DFT code's and VASP's mean charges of an element differed by 0.01 e in the median, and by about 0.3 e at most, in perchlorates, where our DFT code's match a calculation with all the electrons."}, "notes": ["A Bader charge is not an oxidation state: in a salt it's usually smaller, and in an alloy it also counts how the atoms share the space.", "Our own script averages the atoms' charges, and gives any maximum of the density on a bond between two like atoms of a non-metal or metalloid to those atoms.", "Electrons between the atoms, as in an electride, count as an atom's unless the density has a maximum there."], "caution": "The crystal's structure or ground state is in some doubt; see the notes after the results.", "values": {"mean_charges_e": {"Ba": 1.12, "Cu": -0.34, "Zn": -0.15}, "mean_basin_volumes_Å3": {"Ba": 25.2, "Cu": 16.4, "Zn": 17.7}}, "structure": {"cell": {"a": 5.619, "c": 4.057}, "sites": [["Ba", "1a", 0, 0, 0], ["Cu", "2c", "1/3", "2/3", 0], ["Zn", "3g", 0.5, 0, 0.5]], "relaxed_in": "r²SCAN", "starting_structure": "a calculated one from the Alexandria database"}, "ground_state": {"method": "r²SCAN", "program": "our DFT code", "energy_above_hull_meV_per_atom": 86, "magnetic_order": "none"}, "notes_on_the_results": {"notes": ["The remaining notes are on the crystal's structure and ground state.", "The crystal lies 86 meV per atom above another structure of this formula, one from Alexandria in space group Cmcm."]}, "run_times": {"this_property": ["Our DFT code, r²SCAN single point with Bader charges (6 atoms, 1,053 k-points): 16 s on 4 vCPUs (AMD EPYC)."]}}